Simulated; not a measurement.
{"formula": "TiPH", "space_group": "P-6m2", "property": "optical response and colour of a metal", "method": {"name": "r²SCAN", "program": "dft", "known_error": "In our tests on 21 metals, its reflectance near 633 nm missed the measured one by 4 percentage points in the median, but by 19 to 28 in copper, TiN and AuAl₂, and in an earlier test by 38 in VN."}, "notes": ["The spectrum is that of independent particles, without local fields or spin–orbit coupling. The free electrons' damping isn't calculated, but taken as 0.1 eV. The transitions between bands are smeared by 0.1 eV, and their lifetimes, which would smooth peaks and dips, are left out.", "A reflectance is a flat surface's at normal incidence, and the colour is that of its mirror reflection in daylight. They and ε are means over polarisations. The film is free-standing and has that mean ε, and the sunlight is AM1.5G. The sphere is far smaller than the wavelength, and a value for a range is a mean over photon energy."], "caution": "Some of these results are doubtful; see the notes after them.", "values": {"unscreened_plasma_energy_of_free_electrons_eV": null, "polarisation_of_plasmon_and_onset": "none, as they are those of the mean ε", "lowest_plasmon_eV": null, "interband_onset_eV": null, "reflectance_percent": {"450 nm": 45, "550 nm": 55, "633 nm": 56, "650 nm": 56}, "permittivity_at_633_nm": {"ε1": 5.6, "ε2": 30}, "interband_ε2": {"0.5 eV": 16, "0.75 eV": 16, "1 eV": 18, "1.25 eV": 21, "1.5 eV": 26, "2 eV": 29, "3 eV": 10, "5 eV": 13}, "colour_CIELAB": {"L*": 79, "a*": -2, "b*": 9, "C*": 9}, "sunlight_absorbed_by_an_opaque_piece_percent": 48, "daylight_through_a_10_nm_film_percent": 20, "width_of_hyperbolic_range_eV": 0.0, "absorption_of_a_small_sphere_in_water_um2_per_um3": {"400 to 700 nm": 14, "700 to 1350 nm": 2.4}, "mean_interband_ε2_from_800_to_2500_nm": 19}, "structure": {"cell": {"a": 3.34, "c": 3.309}, "sites": [["Ti", "1a", 0, 0, 0], ["P", "1d", "1/3", "2/3", 0.5], ["H", "1e", "2/3", "1/3", 0]], "relaxed_in": "r²SCAN", "starting_structure": "a calculated one from the Alexandria database"}, "ground_state": {"method": "r²SCAN", "program": "dft", "energy_above_hull_meV_per_atom": 0, "magnetic_order": "none"}, "notes_on_the_results": {"notes": ["In this method it is a semimetal, whose few free carriers depend on how the Fermi level is smeared. Their plasma energy comes out about 1.0 eV (1.1 across c and 0.6 along c), which is too rough to count as a value, and the plasmon gets none either.", "Up to 8 eV, the mean ε₂ of the transitions between bands has local peaks of 35 at 1.7 eV and 16 at 4.5 eV. It is already over 1 at 0.3 eV, the lowest energy that is looked at, so no onset is given.", "At 633 nm, by axis, ε is 8.1 + 22i across c and 0.68 + 45i along c. Depending on the polarisation, it reflects 51% across c and 66% along c, a contrast of 14 points by the unrounded values.", "Between 0.5 and 5 eV, a small sphere of it in water absorbs with its most prominent peak at 3.02 eV, where its cross-section for each volume is 25 μm² per μm³ and ε is 0.01 + 7.7i for the polarisation that absorbs most. By 5 eV that cross-section has risen further, to 38. The sphere's plasmon needs ε₁ near −3.5 and a small ε₂.", "From 1.97 eV to 3.01 eV, ε₁ is negative for one polarisation and positive for another, and that is the widest of several such stretches. But to count as hyperbolic it has to be larger in size than ε₂ in both, and no such range is 0.05 eV wide. Within that stretch it comes nearest at 2.73 eV, where ε is 5.8 + 12i across c and −5.0 + 10i along c."]}, "run_times": {"this_property": ["r²SCAN single point with independent-particle optics (3 atoms, 13×13×13 k-mesh, 27 bands, k·p interpolation between the k-points): 21 s on 4 vCPUs (Intel Xeon)."]}}